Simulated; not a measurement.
{"series": "SiCl2SiCl3*, on the clean faces of conductors", "what_changes": "the face", "about": "These values are gathered from the members' own records, and the series may have further members that aren't given here. A pair of members is compared in the methods that have both. The methods disagree on it if two put it in opposite orders, each by more than any stated margin, and it's otherwise too close to tell if one is within that margin. Signs are counted likewise. A percentage is null where the mean size is within the margin. Agreement between methods doesn't show that they're right.", "quantities": [{"quantity": "the energy of 5 HCl(g) + 2 SiH4(g) → SiCl2SiCl3* + 6.5 H2(g), in eV", "methods_and_checks": ["Plane-wave PAW DFT. rev-vdW-DF2 made the structures and vibrations, from starts that learned potentials proposed, and r²SCAN+rVV10, optB88-vdW and RPBE are single points on those structures. optB88-vdW is close kin to rev-vdW-DF2, so their agreement shows little, and RPBE has no dispersion, so it binds large fragments too weakly. A star marks what is adsorbed. Each fragment is alone in its cell on a clean face, where a film that grows is crowded and rough. Energies are electronic, with no zero-point energy unless they say so. Against 9 binding energies of H, O and small molecules on Ru, Rh and Ir, derived from measurements, the mean absolute error was 0.33 eV (29% of the mean size) in rev-vdW-DF2, 0.49 (43%) in r²SCAN+rVV10, 0.33 (29%) in optB88-vdW and 0.29 (25%) in RPBE. In rev-vdW-DF2, all of them were too strong. RPBE's error is mostly that of NH₃ and two alkanes, which it binds too weakly or not at all. In rev-vdW-DF2, 7 differences between them of over 0.2 eV (0.61 on average) were 25% off, and 100% had the right sign. So rev-vdW-DF2 missed our pass mark (0.2 eV and 25%, with differences under 50% off and 85% right in sign). Trends between faces are barely tested. No measured case had a halogen, a precursor or a large ligand, or was on Mo or a compound."], "members": [{"member": "C49-TiSi₂(021)", "rev-vdW-DF2": -4.94, "r²SCAN+rVV10": -5.12, "optB88-vdW": -5.18, "RPBE": -3.23}, {"member": "C54-TiSi₂(111)", "rev-vdW-DF2": -5.17, "r²SCAN+rVV10": -5.2, "optB88-vdW": -5.35, "RPBE": -3.28}, {"member": "C54-TiSi₂(131)", "note": "In DFT 2 of its 5 starts didn't stay whole, and the lowest of those became SiCl3SiCl* + Cl*, so this minimum may be a high and short-lived one, whose energy is no guide to how strongly the face binds it.", "rev-vdW-DF2": -6.53, "r²SCAN+rVV10": -6.6, "optB88-vdW": -6.7, "RPBE": -4.45}, {"member": "CoSi(100)", "rev-vdW-DF2": -6.21, "r²SCAN+rVV10": -6.56, "optB88-vdW": -6.19, "RPBE": -3.92}, {"member": "CoSi₂(110)", "rev-vdW-DF2": -5.44, "r²SCAN+rVV10": -5.69, "optB88-vdW": -5.63, "RPBE": -3.54}, {"member": "CoSi₂(111)", "rev-vdW-DF2": -5.22, "r²SCAN+rVV10": -5.41, "optB88-vdW": -5.38, "RPBE": -3.37}, {"member": "HfSi(210)", "note": "In DFT 1 of its 5 starts didn't stay whole, and the lowest of those became SiCl2SiCl2* + Cl*, so this minimum may be a high and short-lived one, whose energy is no guide to how strongly the face binds it.", "rev-vdW-DF2": -6.33, "r²SCAN+rVV10": -6.42, "optB88-vdW": -6.52, "RPBE": -4.24}, {"member": "IrSi(011)", "note": "In DFT 2 of its 5 starts didn't stay whole, and the lowest of those became SiCl3SiCl* + Cl*, so this minimum may be a high and short-lived one, whose energy is no guide to how strongly the face binds it.", "rev-vdW-DF2": -5.79, "r²SCAN+rVV10": -6.16, "optB88-vdW": -5.85, "RPBE": -3.72}, {"member": "Mo₃Si(110)", "rev-vdW-DF2": -5.73, "r²SCAN+rVV10": -5.78, "optB88-vdW": -5.87, "RPBE": -3.68}, {"member": "Mo₅Si₃(110)", "rev-vdW-DF2": -5.77, "r²SCAN+rVV10": -5.84, "optB88-vdW": -5.87, "RPBE": -3.31}, {"member": "NbSi₂(10-12)", "rev-vdW-DF2": -5.17, "r²SCAN+rVV10": -5.23, "optB88-vdW": -5.34, "RPBE": -3.34}, {"member": "NiSi(010)", "rev-vdW-DF2": -5.43, "r²SCAN+rVV10": -5.77, "optB88-vdW": -5.58, "RPBE": -3.25}, {"member": "NiSi(111)", "rev-vdW-DF2": -5.33, "r²SCAN+rVV10": -5.53, "optB88-vdW": -5.59, "RPBE": -3.65}, {"member": "NiSi₂(111)", "rev-vdW-DF2": -5.01, "r²SCAN+rVV10": -5.18, "optB88-vdW": -5.27, "RPBE": -3.41}, {"member": "PtSi(011)", "rev-vdW-DF2": -5.24, "r²SCAN+rVV10": -5.55, "optB88-vdW": -5.5, "RPBE": -3.69}, {"member": "ScSi(010)", "note": "It is 0.14 eV higher in rev-vdW-DF2 in the lowest pose found with no bond past the usual limit.", "rev-vdW-DF2": -7.09, "r²SCAN+rVV10": -7.11, "optB88-vdW": -7.37, "RPBE": -4.9}, {"member": "TaSi₂(10-12)", "rev-vdW-DF2": -5.17, "r²SCAN+rVV10": -5.25, "optB88-vdW": -5.35, "RPBE": -3.34}, {"member": "TiSi(210)", "rev-vdW-DF2": -6.09, "r²SCAN+rVV10": -6.11, "optB88-vdW": -6.25, "RPBE": -3.92}, {"member": "Ti₅Si₃(0001)", "note": "It has no spin in r²SCAN+rVV10, which would make the slab a stronger magnet. Its energy includes rev-vdW-DF2's change with spin less the clean slab's, of -0.02 eV. It had the program's warning on its electronic state: unconfirmed state. In DFT 1 of its 5 starts didn't stay whole, and the lowest of those became SiCl2Si* + 3 Cl*, so this minimum may be a high and short-lived one, whose energy is no guide to how strongly the face binds it.", "rev-vdW-DF2": -6.79, "r²SCAN+rVV10": -6.96, "optB88-vdW": -6.92, "RPBE": -4.75}, {"member": "ZrSi₂(021)", "rev-vdW-DF2": -5.29, "r²SCAN+rVV10": -5.42, "optB88-vdW": -5.47, "RPBE": -3.28}, {"member": "hexagonal MoSi₂(10-11)", "rev-vdW-DF2": -4.91, "r²SCAN+rVV10": -4.98, "optB88-vdW": -5.08, "RPBE": -2.92}, {"member": "tetragonal MoSi₂(110)", "rev-vdW-DF2": -6.29, "r²SCAN+rVV10": -6.34, "optB88-vdW": -6.44, "RPBE": -4.07}, {"member": "tetragonal MoSi₂(112)", "rev-vdW-DF2": -5.35, "r²SCAN+rVV10": -5.53, "optB88-vdW": -5.61, "RPBE": -3.76}, {"member": "tetragonal WSi₂(112)", "note": "In DFT 1 of its 5 starts didn't stay whole, and the lowest of those became SiCl3SiCl* + Cl*, so this minimum may be a high and short-lived one, whose energy is no guide to how strongly the face binds it.", "rev-vdW-DF2": -5.38, "r²SCAN+rVV10": -5.57, "optB88-vdW": -5.63, "RPBE": -3.78}], "agreement": {"margin": 0.05, "all methods but RPBE": {"on_each_member's_sign": {"agree": 24, "disagree": 0}, "on_each_pair's_order": {"agree": 240, "disagree": 3, "too_close_to_tell": 33}}, "all methods": {"on_each_member's_sign": {"agree": 24, "disagree": 0}, "on_each_pair's_order": {"agree": 205, "disagree": 34, "too_close_to_tell": 37}}, "r²SCAN+rVV10 against rev-vdW-DF2": {"on_each_member's_sign": {"agree": 24, "disagree": 0}, "on_each_pair's_order": {"agree": 247, "disagree": 2, "too_close_to_tell": 27}, "mean_difference": -0.152, "mean_absolute_difference_as_percent_of_the_mean_size": 2.7, "mean_absolute_difference_in_changes_between_members_as_percent_of_their_mean_size": 18.1}, "optB88-vdW against rev-vdW-DF2": {"on_each_member's_sign": {"agree": 24, "disagree": 0}, "on_each_pair's_order": {"agree": 251, "disagree": 1, "too_close_to_tell": 24}, "mean_difference": -0.178, "mean_absolute_difference_as_percent_of_the_mean_size": 3.2, "mean_absolute_difference_in_changes_between_members_as_percent_of_their_mean_size": 11.2}, "RPBE against rev-vdW-DF2": {"on_each_member's_sign": {"agree": 24, "disagree": 0}, "on_each_pair's_order": {"agree": 212, "disagree": 28, "too_close_to_tell": 36}, "mean_difference": 1.95, "mean_absolute_difference_as_percent_of_the_mean_size": 34.5, "mean_absolute_difference_in_changes_between_members_as_percent_of_their_mean_size": 41.9}}}]}